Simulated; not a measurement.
{"film": "amorphous In–Ga–Zn oxide (In:Ga:Zn = 2:3:1)", "defect": "one added O", "series": "Added O atoms in amorphous In–Ga–Zn oxide (In:Ga:Zn = 2:3:1), from site to site", "method": "Plane-wave PAW DFT in our DFT code, at the one k-point (¼, ¼, ¼) and at the film's own fixed lattice. r²SCAN found the structures, with the middle of a smooth cutoff at 330 eV in the searches and then at 540 eV. HSE06, DD-PBE0 and HISS are single points at those structures, at 510 eV. DD-PBE0 has 1/ε∞ = 0.282 of exact exchange, by the film's calculated ε∞, and HISS is a double range-separated hybrid. An even number of electrons was relaxed without spin, and then tested for a lower magnetic state in r²SCAN, but in the hybrids only at a peroxide's saddles with a narrow gap. \"HSE06, relaxed\" is no single point, but has each structure converged again in HSE06. At each charge DFT relaxed starting structures about the site. Where a first round of those gave a form of the wanted sort, with an even number of electrons, a learned potential proposed more. The lowest form of that sort was taken, which needn't be the lowest in the cell. Where hops were searched, it then settled, step by step, into any lower minimum that it reaches with its charge kept, either over less than 0.2 eV or, if that minimum is no hop away, by a way no higher than its lowest hop. The film wasn't annealed about it. At −2 the added O is an oxide ion like the rest, and is taken to be the one that is left over when all O are matched to the perfect film's sites by the least movement. At 0 two O are bonded, as a peroxide. The first starts lay within about 3.5 Å of the chosen O, and were followed wherever they relaxed to. The charge −1, which has one hole within 4.2 Å of the added O, was searched from their forms. A single hole counts as trapped if two atoms have at least 0.45 of its spin in r²SCAN, by Hirshfeld's moments. r²SCAN tends to spread a hole, and to distort the film too little about it. It may find none where a hybrid would, and the hybrids' single points may bind one too weakly. That, or a missed form, would make the correlation energy U too low. So a hole was also relaxed in HSE06 directly, with the metals pushed back from one O near the defect, and the spin set there. It began from r²SCAN's lowest minimum, or from the form with no hole, and r²SCAN's starts may include its result. In \"HSE06, relaxed\", levels and comparisons between sites take the lower of the two forms, unless that hole went over 4.2 Å away. Where it's over 0.1 eV the lower, those comparisons leave out the other methods' values that involve this charge, as a film's means always do. They leave out those values in every method where HSE06's hole didn't stay at the defect, and r²SCAN's lies over 0.2 eV above one that spread or went elsewhere. A formation energy has the Fermi level at the same method's conduction edge, counts O from ½O₂ at rest, and has Kumagai and Oba's correction for a charge's images. A level (q/q′) is the Fermi level at which those charges' lowest forms tie. Unless they say otherwise, levels are counted from the same method's conduction edge in the perfect cell, with its atoms at rest, so a positive one is in the band. The valence edge is that cell's highest filled level, and a level under it means that the holes would rather be in the band. Two charges' forms may lie at different places, and what is calculated from both then includes the energy of that move. The edges are from a 2×2×2 mesh through Γ. Electrons that spread over more than a quarter of the atoms are the band's, and give no value. Atoms' charges and spins, lengths and harmonic wavenumbers are r²SCAN's, the last with all but the defect's own atoms held. A free energy adds the ideal gases, those atoms' modes and an O₂'s spin states, less the chosen O's three modes for each O of the film that those atoms include or replace, and no other change in the film's vibrations or edges. To see whether the glass itself had relaxed, each of r²SCAN's forms was undone and relaxed, which can miss a gain. A form one hop away wasn't, and may include one. It's the end of a hop that was recorded, and others may end lower. In, Ga and Zn count as bonded to O, F or N within 2.65, 2.35 and 2.5 Å, and to Cl within 0.35 more. Two anions are bonded within 2.1 Å, or 2.3 with Cl. A metal's count of O leaves out an added O₂. Its bond to O is broken or made if it passes that length by 0.15 Å on both sides. Coordinates are in Å from the middle of the defect's anions, or from the O that has most of a lone hole, as are a form's distances to the chosen site and to other forms. The film's change leaves out any atom that is added or taken out, with its bonds.", "film's_making": "The film is modelled by 8 cubic, periodic and stoichiometric cells of 174 atoms, with no surface and no hydrogen of their own. A learned potential cooled each from a melt, at 10 K/ps from 1,900 to 700 K, at no pressure. r²SCAN relaxed the cells to zero pressure, though a cube keeps a shear stress of about 1 GPa, and aged them: it put a vacancy (neutral, and +2) or a proton at each O, or a hydride beside each metal atom, relaxed, undid that and relaxed again, and kept any form that was over 0.04 eV lower with no O–O or metal–metal bond. A wider search can still find lower ones. A sputtered or ALD film isn't made so, and its structure may differ.", "known_errors": "At 30 sites of ten such defects in three compositions, r²SCAN's search was repeated with up to twice the starts and other random shakes. Of their 55 forms, 51 kept their energy within 0.05 eV. The other four differed by 0.3 to 0.5 eV (20 to 35% of r²SCAN's mean gap), two each way, so a search can miss a lower form. In cells four times as large, relaxed again in r²SCAN at the lower cutoff and with no new search, 55 formation energies moved by 0.13 eV, and 39 levels by 0.12 (root mean squares; both about 9% of that gap). Those of charged added O, of two holes and of two trapped electrons moved by up to 0.5. At the same structures, 16 r²SCAN levels differed in VASP by 0.04 eV, and 47 formation energies by 0.08 (root mean squares; 3 and 6% of that gap). From each method's conduction edge, 27 two-electron levels of added O, and of N, F or Cl in an O's place, lay on average 0.60 eV higher in r²SCAN than in the RPA with G₀W₀'s edge, and 0.42 higher in HSE06 (20 and 14% of G₀W₀'s gap). DD-PBE0's and HISS's differed from the RPA's by 2 and 4% of it (root mean squares).", "lab_check": "No energy or level of this defect in an amorphous film was compared with a measurement, so those and their trends with composition are unchecked. We found no sound measured energy of a peroxide of In, Ga or Zn. In crystals, the enthalpies of making Li₂O₂, SrO₂ and BaO₂ from their metals' oxides and O₂ were compared with measured ones, at 298 K and with r²SCAN's harmonic modes. HSE06's were too high by 0.29 eV for each added O (a root mean square; 49% of their size), which misses our bar of 0.2 eV, DD-PBE0's by 49%, HISS's by 41% and r²SCAN's by 27%. HSE06's changes between metals were off by 17% of the measured changes, within our bar of 50%. HSE06's gap of amorphous InGaZnO₄ is 21% under measured ones, and DD-PBE0's and HISS's are 8 to 9% over.", "cell": {"atoms": "In24 Ga36 Zn12 O102", "side_Å": 12.95, "film's_density_g/cm³": 5.81}, "site": "cell 3, site 137, an O that was chosen at random, apart from its cell's others", "cell's_gap_eV": {"r²SCAN": 1.6, "HSE06": 2.73, "DD-PBE0": 3.75, "HISS": 3.66, "HSE06, relaxed": 2.84}, "calculated_static_permittivity_in_the_correction": 12.9, "charges": [{"charge": "0", "starting_structures": "54", "it_is": "a peroxide ion", "bonds": ["O–O at 1.465 Å"], "its_anions": [{"atom": "O", "its_metals_(and_how_many_O_each_has)": "In at 2.12 Å (6 O), In at 2.19 Å (6 O)", "Bader_charge_e": -0.7}, {"atom": "O", "its_metals_(and_how_many_O_each_has)": "Ga at 2.00 Å (5 O), Ga at 2.03 Å (5 O)", "Bader_charge_e": -0.7}], "from_the_chosen_site_Å": 2.95, "film's_change": {"furthest_move": "O by 0.77 Å", "move_over_0.5_Å": "1 O and 2 Ga", "bonds_broken": "2 Ga–O", "bonds_made": "1 Ga–O"}, "atoms_within_3.5_Å_xyz": "O -0.58 0.25 -0.38; O 0.58 -0.25 0.38; Ga 0.92 1.30 1.59; In 0.34 1.72 -1.61; Ga 0.38 -2.23 0.78; In -2.15 1.20 0.83; O -0.78 0.71 2.40; O -0.81 -2.58 -0.59; O 0.80 2.72 0.31; Ga -2.40 -1.67 -0.77; O 0.27 0.13 -3.11; O 1.69 -2.00 -1.80; O 2.69 0.87 1.45; O -3.07 -0.68 0.60; O -2.10 2.25 -1.16; O 2.24 -2.29 0.91; O -0.40 -2.19 2.48; O 2.57 1.09 -1.85; Ga 2.00 -0.51 -2.74; O -2.60 -0.40 -2.22", "its_own_atoms'_wavenumbers_cm⁻¹": [921, 499, 482, 362, 315, 280], "formation_energy_eV": {"r²SCAN": 0.93, "HSE06": 1.12, "DD-PBE0": 1.11, "HISS": 1.08, "HSE06, relaxed": 1.13}, "to_add_for_a_free_energy_eV": {"against": "0.2 bar of O₂"}}, {"charge": "−1", "starting_structures": "16, of which 4 spread the hole over many atoms", "its_anions": [{"atom": "O", "its_metals_(and_how_many_O_each_has)": "Ga at 1.88 Å (5 O), Zn at 2.13 Å (4 O), In at 2.14 Å (5 O)", "Bader_charge_e": -1.04, "spin": 0.47}], "atoms_with_at_least_0.1_of_the_hole's_spin": [{"atom": "O", "its_metals_(and_how_many_O_each_has)": "Ga at 1.88 Å (5 O), Zn at 2.13 Å (4 O), In at 2.14 Å (5 O)", "Bader_charge_e": -1.04, "spin": 0.47, "is_the_defect's_own_atom": true}, {"atom": "O", "its_metals_(and_how_many_O_each_has)": "Zn at 1.89 Å (5 O), In at 2.11 Å (5 O), In at 2.20 Å (5 O)", "Bader_charge_e": -1.0, "spin": 0.46, "from_the_first_Å": 2.3, "is_the_defect's_own_atom": false}], "from_the_chosen_site_Å": 5.09, "film's_change": {"furthest_move": "O by 1.19 Å", "move_over_0.5_Å": "1 O, 1 Zn and 1 In", "bonds_broken": "1 Ga–O and 1 Zn–O"}, "atoms_within_3.5_Å_xyz": "O 0.00 0.00 0.00; Ga 1.13 0.95 -1.17; Zn 0.09 -2.06 0.51; In -0.96 0.40 1.87; O 1.14 0.60 1.91; O -0.17 0.72 -2.50; O -0.50 -1.65 2.31; O 1.99 -2.12 0.53; Ga -1.92 1.15 -1.99; O 2.41 -0.33 -1.81; O -2.95 0.11 -0.89; O 0.54 2.90 -1.06; O -1.23 2.43 1.59; O 2.78 1.76 -0.51; Zn 2.40 1.93 1.42; O -1.00 -3.28 -0.52", "formation_energy_eV": {"r²SCAN": -0.09, "HSE06": 0.01, "DD-PBE0": -0.45, "HISS": -0.57, "HSE06, relaxed": 0.01}, "of_which_the_images'_correction_in_r²SCAN_eV": 0.12, "the_hole_as_it_relaxed_in_HSE06_directly,_with_that_method's_lengths_and_spins": {"its_anions": [{"atom": "O", "its_metals_(and_how_many_O_each_has)": "Ga at 1.88 Å (5 O), In at 2.13 Å (5 O), Zn at 2.15 Å (4 O)", "spin": 0.49}], "atoms_with_at_least_0.1_of_the_hole's_spin": [{"atom": "O", "its_metals_(and_how_many_O_each_has)": "Ga at 1.88 Å (5 O), In at 2.13 Å (5 O), Zn at 2.15 Å (4 O)", "spin": 0.49, "is_the_defect's_own_atom": true}, {"atom": "O", "its_metals_(and_how_many_O_each_has)": "Zn at 1.90 Å (5 O), In at 2.11 Å (5 O), In at 2.20 Å (5 O)", "spin": 0.47, "from_the_first_Å": 2.25, "is_the_defect's_own_atom": false}], "from_the_chosen_site_Å": 5.1, "from_the_other_charges'_forms_Å": {"0": 5.6, "−2": 0.8}, "film's_change": {"furthest_move": "O by 1.15 Å", "move_over_0.5_Å": "1 O, 1 Zn and 1 In", "bonds_broken": "1 Ga–O and 1 Zn–O"}, "formation_energy_eV": {"HSE06, relaxed": 0.01}}}, {"charge": "−2", "starting_structures": "39", "it_is": "an oxide ion", "its_anions": [{"atom": "O", "its_metals_(and_how_many_O_each_has)": "Ga at 1.94 Å (5 O), Ga at 2.02 Å (5 O), In at 2.11 Å (5 O), Zn at 2.16 Å (4 O)", "Bader_charge_e": -1.31}], "from_the_chosen_site_Å": 4.59, "film's_change": {"furthest_move": "Zn by 1.18 Å", "move_over_0.5_Å": "1 Zn and 2 O", "bonds_broken": "1 Ga–O and 1 Zn–O", "bonds_made": "1 Zn–O"}, "atoms_within_3.5_Å_xyz": "O 0.00 0.00 0.00; Ga 1.65 0.87 -0.52; Ga -1.06 0.92 -1.46; In -0.22 0.51 2.04; Zn 0.60 -1.94 0.73; O 0.69 0.77 -2.19; O 1.90 0.76 1.52; O -2.51 0.12 -0.59; O 0.36 -1.45 2.64; O 1.35 2.84 -0.61; O 3.08 -0.19 -1.13; O -0.49 2.54 2.04; O -0.38 -3.29 -0.21; O 2.49 -2.12 0.83; O -1.49 2.80 -1.36; O -2.10 -0.18 2.79", "its_own_atoms'_wavenumbers_cm⁻¹": [576, 507, 327], "highest_filled_Kohn–Sham_level,_where_it's_over_the_valence_edge_and_lies_at_the_defect,_from_the_conduction_edge_eV": {"HISS": -3.1}, "formation_energy_eV": {"r²SCAN": -1.01, "HSE06": -1.28, "DD-PBE0": -2.19, "HISS": -2.37, "HSE06, relaxed": -1.33}, "of_which_the_images'_correction_in_r²SCAN_eV": 0.41, "to_add_for_a_free_energy_eV": {"against": "0.2 bar of O₂", "100 °C": 0.4}}], "between_the_charges'_forms_in_r²SCAN_Å": {"0 and −1": 5.6, "0 and −2": 5.0, "−1 and −2": 0.8}, "levels_from_the_conduction_edge_eV": {"(0/−2)": {"r²SCAN": -0.97, "HSE06": -1.2, "DD-PBE0": -1.65, "HISS": -1.72, "HSE06, relaxed": -1.23}, "(0/−1)": {"r²SCAN": -1.03, "HSE06": -1.11, "DD-PBE0": -1.56, "HISS": -1.65, "HSE06, relaxed": -1.12}, "(−1/−2)": {"r²SCAN": -0.92, "HSE06": -1.3, "DD-PBE0": -1.74, "HISS": -1.8, "HSE06, relaxed": -1.35}}, "those_levels_over_the_valence_edge_eV": {"(0/−2)": {"r²SCAN": 0.62, "HSE06": 1.53, "DD-PBE0": 2.09, "HISS": 1.93, "HSE06, relaxed": 1.61}, "(0/−1)": {"r²SCAN": 0.57, "HSE06": 1.63, "DD-PBE0": 2.19, "HISS": 2.01, "HSE06, relaxed": 1.73}, "(−1/−2)": {"r²SCAN": 0.68, "HSE06": 1.44, "DD-PBE0": 2.0, "HISS": 1.86, "HSE06, relaxed": 1.5}}, "correlation_energy_U,_the_second_electron's_level_less_the_first's_eV": {"r²SCAN": 0.11, "HSE06": -0.19, "DD-PBE0": -0.19, "HISS": -0.15, "HSE06, relaxed": -0.23}, "stablest_of_these_charges_at_the_conduction_edge,_before_any_hop": {"r²SCAN": "−2", "HSE06": "−2", "DD-PBE0": "−2", "HISS": "−2", "HSE06, relaxed": "−2"}, "those_methods_agree_on_it": true, "note_on_the_runs": "A run of rough relaxations has up to four, with the time of all and the steps of the longest.", "run_times": ["rough r²SCAN relaxations of a search, in our DFT code, 46 runs (174 to 175 atoms): 160 to 1,750 s each on 4 vCPUs (AMD EPYC, AMD EPYC 9755, Intel Xeon).", "relaxations with a learned potential, and not DFT, 2 runs (175 atoms): 6 to 7 s each on one shared H100.", "r²SCAN relaxation and single point, in our DFT code, 8 runs (174 to 175 atoms): 203 to 473 s each on 8 vCPUs (AMD EPYC, AMD EPYC 9755, Intel Xeon).", "single points in HSE06, DD-PBE0, HISS, with the search for lower states, in our DFT code, 6 runs (174 to 175 atoms): 39 to 117 s each on one H100.", "HSE06 relaxation and single point, in our DFT code, 8 runs (174 to 175 atoms): 23 to 68 s each on one H100.", "r²SCAN force constants by finite differences, in our DFT code, 4 runs (174 to 175 atoms): 271 to 1,583 s each on 8 vCPUs (AMD EPYC, Intel Xeon).", "the molecule O₂ in each method, in our DFT code (2 atoms): 42 s on one H200.", "rough r²SCAN relaxations of a search, in our DFT code (174 atoms): 38 s on 8 vCPUs (AMD EPYC).", "single points in r²SCAN, HSE06, DD-PBE0, HISS, with the search for lower states, in our DFT code (174 atoms): 139 s on one H100.", "single points in HSE06, with the search for lower states, in our DFT code (174 atoms): 41 s on one H100."]}